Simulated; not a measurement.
{"formula": "AcRhPO", "space_group": "P4/nmm", "property": "orbital make-up of the electronic states", "method": {"name": "r²SCAN, with Löwdin's projections of the states", "program": "our DFT code", "known_error": "In our tests on 61 crystals, our DFT code and VASP agreed within 0.05 eV on a centre and 1 point on a share nine times in ten, but another choice of orbitals often changes a share by 10 to 60% of itself, and typically moves a centre by 0.1 eV, or by 0.3 for an early metal's d and 0.7 for a metal's p."}, "notes": ["Our DFT code projects the states on free atoms' orbitals, made orthogonal by Löwdin's method, and our own script averages over energy, so counts and shares are approximate.", "A shell's centre is the mean energy of the middle 80% of its filled states, over all its element's atoms, and its marks are the means around their 10% and 90% points. Its count includes its share of the bonds, so a formally empty shell has one too.", "What a shell has below the lowest energy that is counted, as in the 2s bands of N, O and F, is left out, so its count can be short.", "Energies are from the Fermi level, and states are counted down to −12 eV. A shell may have gaps between its marks, so its centre is a mean and needn't be a level. Weight in a distant band can pull a mark far out, and the centre too.", "Densities of states are of both spins, and are converged to about 5%, except beside narrow peaks and in dips. Those at the Fermi level are averaged over about 0.1 eV, so beside a steep edge they take in its tail.", "The rest of the states lies in shells that aren't named, such as most elements' outer s, or in no orbital, as between the atoms. Most metals' empty p shells aren't projected on, so their neighbours' counts and shares take in part of that weight.", "The d shell of Ac is wide enough to take in part of the neighbours' states, so its weight in the filled states and at the Fermi level can be too high.", "The f shell of Ac is empty in the free atom, so its count is mixed in from other states, and its weight in the filled states and at the Fermi level depends much on the projection.", "The values leave out spin–orbit coupling.", "The remaining notes are on the crystal's structure and ground state.", "The magnetic orders were compared without spin–orbit coupling, which is strong on Rh, and can change which is lowest."], "caution": "The crystal's structure or ground state is in some doubt; see the notes after the results.", "structure": {"origin_choice": 2, "cell": {"a": 4.117, "c": 8.837}, "sites": [["Ac", "2c", 0.25, 0.25, 0.3503], ["Rh", "2a", 0.75, 0.25, 0], ["P", "2c", 0.25, 0.25, 0.8688], ["O", "2b", 0.75, 0.25, 0.5]], "relaxed_in": "r²SCAN", "starting_structure": "a calculated one from the Alexandria database"}, "values": {"filled_shells": {"Ac 6d": {"electrons_per_atom": 1.3, "centre_eV": -4.2, "lower_mark_eV": -6.6, "upper_mark_eV": -1.7}, "Ac 5f": {"electrons_per_atom": 0.4, "centre_eV": -3.73, "lower_mark_eV": -6.9, "upper_mark_eV": -1.5}, "Rh 4d": {"electrons_per_atom": 8.3, "centre_eV": -3.67, "lower_mark_eV": -6.0, "upper_mark_eV": -1.6}, "P 3p": {"electrons_per_atom": 3.5, "centre_eV": -4.5, "lower_mark_eV": -6.2, "upper_mark_eV": -1.3}, "O 2p": {"electrons_per_atom": 4.6, "centre_eV": -3.96, "lower_mark_eV": -4.8, "upper_mark_eV": -3.1}}, "states_at_the_fermi_level_per_eV_per_atom": 0.29, "mean_states_per_eV_per_atom_in_ranges_from_the_fermi_level": {"−1.5 to 0 eV": 0.23, "−0.3 to 0 eV": 0.29, "0 to 0.3 eV": 0.44, "0 to 1.5 eV": 0.45}, "shares_at_the_fermi_level_percent": {"Rh 4d": 47, "P 3p": 29, "Ac 6d": 10, "Ac 5f": 4, "O 2p": 2, "the rest": 8}, "states_at_the_fermi_level_per_eV_per_atom_of_its_element": {"Ac 6d": 0.12, "Ac 5f": 0.046, "Rh 4d": 0.55, "P 3p": 0.34, "O 2p": 0.025}}, "ground_state": {"method": "r²SCAN", "program": "our DFT code", "energy_above_hull_meV_per_atom": 0, "magnetic_order": "ferromagnetic", "kind_of_order_is_decided_in_this_method": false}, "notes_on_the_results": {"notes": ["Within 1.5 eV of the Fermi level the density of states, per eV and atom and averaged over about 0.1 eV, is highest (0.59) at +1.00 eV. It stays above half of that from +0.03 to +1.33 eV. Within 1.5 eV of the Fermi level it is lowest (0.099) at −0.90 eV.", "The remaining notes are on the crystal's structure and ground state.", "The magnetic order is undecided, since the lowest states are too close to rank with confidence. DFT often gives a metal weak moments that the real one lacks, so this one's may not be real."]}, "run_times": {"this_property": ["Our DFT code, r²SCAN single point with density of states (8 atoms, 324 k-points, 2,048-point k-mesh for the density of states, spin-polarised): 27 s on 16 vCPUs (Intel Xeon)."]}}